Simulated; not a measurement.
{"formula": "BaMg2ZnSi", "space_group": "I4mm", "property": "electric field gradients and quadrupole couplings", "method": {"name": "r²SCAN", "program": "dft", "known_error": "In our tests on 74 crystals, 83 quadrupole couplings of various elements lay typically 10% from the measured ones, and within 25% four times in five, though small ones can be far off."}, "notes": ["The gradients are for atoms at rest. Vzz is the tensor's principal value of largest size. A coupling is the size of eQVzz/h, for the isotope's tabulated quadrupole moment Q (Stone, IAEA, INDC(NDS)-0833, 2021)."], "caution": "Some of these results are doubtful; see the notes after them.", "structure": {"cell": {"a": 4.591, "c": 11.789}, "sites": [["Ba", "2a", 0, 0, 0], ["Mg", "4b", 0, 0.5, 0.2415], ["Zn", "2a", 0, 0, 0.3911], ["Si", "2a", 0, 0, 0.6061]], "relaxed_in": "r²SCAN", "starting_structure": "a calculated one from the Open Quantum Materials Database"}, "values": {"sites": {"Ba": {"Vzz_1e21_V_per_m2": 8.87, "asymmetry": 0.0, "isotope": "137Ba", "quadrupole_coupling_size_MHz": 50.6, "highest_NQR_line_MHz": 25.3}, "Mg": {"Vzz_1e21_V_per_m2": 1.0, "asymmetry": 0.29, "isotope": "25Mg", "quadrupole_coupling_size_MHz": 4.81, "highest_NQR_line_MHz": 1.42}, "Zn": {"Vzz_1e21_V_per_m2": -4.39, "asymmetry": 0.0, "Vzz_axis": "along c (towards a neighbouring Si)", "isotope": "67Zn", "quadrupole_coupling_size_MHz": 13.0, "highest_NQR_line_MHz": 3.89}, "Si": {"Vzz_1e21_V_per_m2": 1.66, "asymmetry": 0.0}}}, "ground_state": {"method": "r²SCAN", "program": "dft", "energy_above_hull_meV_per_atom": 32, "magnetic_order": "none"}, "notes_on_the_results": {"notes": ["At Ba, Mg and Si, a coarser mesh of k-points may change the gradient by up to a quarter, or by 0.04 × 10²¹ V/m² where it is small."]}, "run_times": {"this_property": ["r²SCAN single point with electric field gradients, 2 runs (5 atoms): 21 s (1,600 k-points) and 35 s (3,200 k-points) on 4 vCPUs (AMD EPYC)."]}}